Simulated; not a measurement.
{"formula": "NaBiHgF6", "space_group": "P3", "property": "effective masses", "method": {"name": "r²SCAN without spin–orbit coupling or phonons, as the bare bands' conductivity masses, averaged over each edge's carriers at 300 K", "program": "The DFT code and BoltzTraP2 26.3.1", "known_error": "In our tests against HSE06 with spin–orbit coupling, r²SCAN's mean masses were 8% off for the electrons of 12 semiconductors and 13% off for the holes of nine, which were mostly too light."}, "notes": ["A carrier's mass is the harmonic mean over directions.", "The distance to the next band is the least at one k-point, among the states within 0.1 eV of the edge.", "Spin–orbit coupling on its heavy atoms can change the masses markedly."], "caution": "Some of these results are doubtful; see the notes after them.", "values": {"electron_mass_mₑ": 2.6, "electron_masses_by_direction_mₑ": {"in the ab plane": 5.8, "along c": 1.3}, "electron_density_of_states_mass_mₑ": 3.1, "effective_density_of_conduction_states_at_300_K_per_cm3": 1.3e+20, "conduction_bottom_at": "Γ", "distance_to_the_next_conduction_band_eV": 2.51, "hole_mass_mₑ": 2.3, "hole_masses_by_direction_mₑ": {"in the ab plane": 2.6, "along c": 1.9}, "hole_density_of_states_mass_mₑ": 2.1, "effective_density_of_valence_states_at_300_K_per_cm3": 7.9e+19, "valence_top_at": "A", "distance_to_the_next_valence_band_eV": 0.83}, "structure": {"cell": {"a": 6.052, "c": 3.697}, "sites": [["Na", "1a", 0, 0, 0], ["Bi", "1b", "1/3", "2/3", 0.307], ["Hg", "1c", "2/3", "1/3", 0.7861], ["F", "3d", 0.0869, 0.393, 0.7943], ["F", "3d", 0.3765, 0.3016, 0.2894]], "relaxed_in": "r²SCAN", "starting_structure": "a calculated one, made by putting other elements into a structure from the Materials Project or the Crystallography Open Database and relaxing it with the learned potential PET-OMat"}, "ground_state": {"method": "r²SCAN", "program": "dft", "energy_above_hull_meV_per_atom": 0, "magnetic_order": "none"}, "notes_on_the_results": {"notes": ["With spin–orbit coupling the conduction bottom is at K, so the electrons' masses may differ from these.", "The remaining notes are on the crystal's structure and ground state.", "Spin–orbit coupling narrows the gap in r²SCAN little, if at all. In our tests on such compounds of Pb, Bi or Po, that gap was typically 20 to 30% narrower than HSE06's, which may itself be too wide."]}, "run_times": {"this_property": ["r²SCAN single point with band energies, 2 runs (9 atoms, 72 k-points): 13 s (bands at 37 k-points) and 17 s (bands at 94 k-points) on 4 vCPUs (Intel Xeon).", "r²SCAN single point with band energies, 3 runs (9 atoms, 72 k-points): from 8 s to 13 s (both of those: bands at 320 k-points) on 16 vCPUs (AMD EPYC), summing to 30 s.", "BoltzTraP2, band interpolation and Boltzmann transport (9 atoms, 2 bands, 379 irreducible k-points): 7 s on 4 vCPUs (AMD EPYC).", "Together these used 10 vCPU-minutes."]}}